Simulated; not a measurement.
{"formula": "V2Mo2C3", "space_group": "C2/m", "property": "electric field gradients and quadrupole couplings", "method": {"name": "r²SCAN", "program": "dft", "known_error": "In our tests on 74 crystals, 83 quadrupole couplings of various elements lay typically 10% from the measured ones, and within 25% four times in five, though small ones can be far off."}, "notes": ["The gradients are for atoms at rest. Vzz is the tensor's principal value of largest size. A coupling is the size of eQVzz/h, for the isotope's tabulated quadrupole moment Q (Stone, IAEA, INDC(NDS)-0833, 2021). A site's number counts its element's sites in the structure's order."], "caution": "Some of these results are doubtful; see the notes after them.", "values": {"sites": {"V": {"Vzz_1e21_V_per_m2": -0.71, "asymmetry": 0.77, "Vzz_axis": "at 54° to its shortest bond (to C)", "isotope": "51V", "quadrupole_coupling_size_MHz": 0.886, "highest_NQR_line_MHz": 0.178}, "Mo": {"Vzz_1e21_V_per_m2": -3.85, "asymmetry": 0.27, "isotope": "95Mo", "quadrupole_coupling_size_MHz": 2.05, "highest_NQR_line_MHz": 0.606}, "C1": {"Vzz_1e21_V_per_m2": -0.44, "asymmetry": 0.0}, "C2": {"Vzz_1e21_V_per_m2": 0.14, "asymmetry": 0.05}}}, "structure": {"cell": {"a": 9.755, "b": 2.971, "c": 5.173, "beta": 99.17}, "sites": [["V", "4i", 0.3721, 0, 0.1112], ["Mo", "4i", 0.128, 0, 0.3694], ["C", "2a", 0, 0, 0], ["C", "4i", 0.25, 0, 0.7588]], "relaxed_in": "r²SCAN", "starting_structure": "a calculated one from the Alexandria database"}, "ground_state": {"method": "r²SCAN", "program": "dft", "energy_above_hull_meV_per_atom": 63, "magnetic_order": "none"}, "notes_on_the_results": {"notes": ["By Löwdin's projections, V's d orbitals hold 3.83 electrons, and dxy + dx²−y² − (dxz + dyz)/2 − dz² is −0.04, with z along the axis of Vzz. These counts move charge from anions to cations, so they compare only between sites with like neighbours, and to about 0.03 electron. A positive imbalance makes Vzz more positive, but uneven p orbitals, which aren't counted, often outweigh it.", "At Mo, C1 and C2, a coarser mesh of k-points may change the gradient by up to a quarter, or by 0.04 × 10²¹ V/m² where it is small."]}, "run_times": {"this_property": ["r²SCAN single point with electric field gradients, 2 runs (7 atoms): 13 s (2,916 k-points) and 22 s (5,488 k-points) on 16 vCPUs (AMD EPYC).", "r²SCAN single point (7 atoms, 1,250 k-points): 8 s on 16 vCPUs (AMD EPYC).", "Together these used 11 vCPU-minutes."]}}